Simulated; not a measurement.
{"material": "amorphous Ga₃₀Ge₂₅Se₃₃Te₁₂", "nominal_atomic_percent": {"Ga": 30.0, "Ge": 25.0, "Se": 33.0, "Te": 12.0}, "how_its_cells_were_made": "A learned potential (a NEP) cooled 6 melts of about 100 atoms (starting temperature 1200 K) at 0.7 K/ps, under 0.3 GPa, and another, PET-MAD, annealed them. VASP, in r²SCAN+rVV10 without spin, then relaxed each glass's atoms and volume at 0 K. The melts were cooled under a load, which was chosen to bring six trial glasses near their measured densities. So fast a quench leaves more disorder than a real glass has, and the composition may really crystallise or unmix.", "cells": 6, "density": {"method": "The volume that VASP's r²SCAN+rVV10 gave after the learned potential's quench.", "known_error": "It was about 4% under the measured density in 32 chalcogenide glasses and films.", "g_per_cm3": 5.07}, "thermal_conductivity": {"method": "Calculated by the harmonic theory of Allen and Feldman, in r²SCAN+rVV10 without spin, by our plane-wave PAW DFT code. That relaxed each cell's atoms again at its volume, to 0.003 eV/Å, and found its force constants by perturbation theory, at 420 eV and Γ. They were interpolated to 4×4×4 wavevectors, with the long-ranged forces of the Born charges. Those forces are left out in cells 1, 4 and 6, and the levels there are smeared by 0.05 eV. A mode's diffusivity sums its couplings to the others by the heat flux, and we gave that sum's delta function a Gaussian's standard deviation of 0.46 to 0.48 meV, which is four spacings of the lower half of the modes. The modes have Bose–Einstein statistics, and the structure is frozen at every temperature. Anharmonicity, the long free paths of sound waves, any electrons' heat and a film's interfaces are left out.", "known_error": "It usually reads low, and it failed its check on changes. For about 35 chalcogenide glasses and films at room temperature, it gave a median of about 0.75 of the measured value, and 0.6 to 1.15 for eight in ten. Most bulk selenides read about 0.7, as did Ge₂Sb₂Te₅, the best-measured film, while one laboratory's films and two Te-rich glasses mostly read high. It followed the changes among bulk Ge–Ga–Se glasses, but among like tellurides it did worse than assuming none. Other temperatures are unchecked, and many such glasses soften or crystallise below 600 K.", "numerical_tests": "In tests on about ten chalcogenide cells, another k-point moved the value at 300 K by up to 4%, and the recommended 500 eV by about 1% at most. Leaving out the Born charges' forces lowered it by 2 to 6%. VASP's force constants, with our own sum, gave 7% more in one cell. Twice the atoms moved GeSe₂'s by −1 ± 3%.", "at_300_k_w_per_m_k": 0.225, "its_standard_error_over_the_cells": 0.003, "by_cell_at_300_k_w_per_m_k": {"1": 0.23, "2": 0.228, "3": 0.233, "4": 0.225, "5": 0.212, "6": 0.222}, "thermal_diffusivity_at_300_k_mm2_per_s": 0.151, "by_temperature_w_per_m_k": {"100 K": 0.195, "150 K": 0.212, "200 K": 0.219, "250 K": 0.223, "300 K": 0.225, "400 K": 0.227, "500 K": 0.228, "600 K": 0.229}, "notes_on_the_results": {"cautions": ["Cell 1: Its response to a field was very uneven, or off by over 10% by the program's estimate, so it was run again without the field."]}}, "minimum_thermal_conductivity": {"method": "Cahill and Pohl's formula, for comparison, with the speeds of sound from Voigt's averages of VASP's r²SCAN+rVV10 elastic constants. For those a learned potential proposed how the ions follow a strain.", "known_error": "It reads high. For about 35 chalcogenides, the value at 300 K was a median 1.3 times the measured one, and 1.1 to 2.1 for eight in ten. Such cells' Young's moduli average about 14% under the measured ones, so the speeds are probably a little low.", "longitudinal_and_transverse_speeds_km_per_s": [3.29, 1.88], "at_300_k_w_per_m_k": 0.43, "at_high_temperature_w_per_m_k": 0.44}, "thermodynamics": {"method": "Our harmonic sums over the same r²SCAN+rVV10 modes of our DFT code, at constant volume.", "known_error": "They weren't checked against measurements. They leave out anharmonicity, expansion, the glass transition and the configurational entropy.", "heat_capacity_j_per_g_k": {"100 K": 0.213, "150 K": 0.257, "200 K": 0.277, "250 K": 0.288, "300 K": 0.295, "400 K": 0.301, "500 K": 0.304, "600 K": 0.306}, "vibrational_entropy_at_300_k_j_per_k_and_mole_of_atoms": 38.7, "zero_point_energy_mev_per_atom": 27.3}, "vibrations": {"method": "Our sums over the same harmonic r²SCAN+rVV10 modes and Allen–Feldman diffusivities of our DFT code, with the cells pooled. A participation ratio is 1 where all atoms share a mode's energy equally.", "known_error": "They weren't checked against measurements. In four cells of various glasses, VASP's wavenumbers agreed within about 5 cm⁻¹ (root mean square). So small a cell describes the lowest band poorly, and overstates a localised mode's participation ratio.", "columns": ["per cent of the modes", "their mean diffusivity in mm²/s", "per cent of the conductivity at 300 K", "their mean participation ratio at Γ", "per cent of the infrared intensity at Γ, by the Born charges of cells 2, 3 and 5"], "by_wavenumber_per_cm": {"0 to 20": [0.5, 1.446, 5.5, 0.07, 0.1], "20 to 40": [4.5, 0.463, 14.5, 0.4, 1.1], "40 to 60": [9.6, 0.297, 19.9, 0.46, 1.5], "60 to 80": [12.4, 0.237, 20.4, 0.52, 2.6], "80 to 100": [11.3, 0.178, 13.8, 0.51, 3.2], "100 to 120": [6.6, 0.118, 5.3, 0.41, 2.6], "120 to 140": [4.7, 0.097, 3.1, 0.31, 4.9], "140 to 160": [5.9, 0.075, 3.0, 0.29, 6.9], "160 to 180": [6.7, 0.072, 3.2, 0.29, 12.7], "180 to 200": [7.3, 0.065, 3.1, 0.28, 12.3], "200 to 220": [7.3, 0.059, 2.8, 0.28, 16.5], "220 to 240": [7.8, 0.055, 2.7, 0.26, 14.4], "240 to 260": [6.6, 0.043, 1.8, 0.21, 11.0], "260 to 280": [5.1, 0.025, 0.8, 0.13, 6.6], "280 to 300": [3.2, 0.013, 0.2, 0.08, 3.3], "300 to 320": [0.4, 0.0, 0.0, 0.03, 0.3], "320 to 340": [0.1, 0.0, 0.0, 0.03, 0.0]}}, "dielectric_response": {"method": "Perturbation theory in r²SCAN+rVV10 by our DFT code, on one shifted k-point, with the ions' part from the harmonic modes at Γ. One soft mode can dominate that part in a cell, so these are medians over cells 2, 3 and 5.", "known_error": "These weren't checked against measurements, and defect levels in a quenched cell's gap can inflate them. In 99 chalcogenide cells the electronic constant was a median 6% above that of a method in VASP, and the static one 9%. In cells 2, 3 and 5, the program warned that the k-points may be too few for this response.", "electronic_dielectric_constant": 11.9, "static_dielectric_constant": 19.3, "mean_born_charges_e": {"Ga": 2.27, "Ge": 0.93, "Se": -2.13, "Te": -1.72}}, "run_times": ["r²SCAN+rVV10 relaxation, perturbation theory with a field and Allen–Feldman sums in our DFT code, 4 runs (100 atoms): 2,955 to 3,635 s each on 16 vCPUs (AMD EPYC).", "r²SCAN+rVV10 relaxation, perturbation theory and Allen–Feldman sums in our DFT code, 3 runs (100 atoms): 2,632 to 2,942 s each on 16 vCPUs (AMD EPYC)."]}